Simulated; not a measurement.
{"formula": "As2S3", "space_group": "P2_1/c", "property": "sound speeds, the Debye temperature, and rough estimates of the thermal conductivity", "method": {"name": "Christoffel's equation for sound, starting from the crystal as relaxed in rVV10", "program": "VASP 6.6.1", "run_in": "rVV10", "by_quantity": ["Debye temperature, longitudinal speed of sound, transverse speed of sound: rVV10, from the elastic constants"], "in_general": "The elastic constants, from strained cells in the ground state's own method, give the speeds and the Debye temperature. Cahill's model gives the conductivity of a glass, and Slack's formula a rough one for the crystal, with no scattering calculated and the anharmonicity guessed from Poisson's ratio. In our test on 51 measured crystals, with r²SCAN's elastic constants, Slack's was typically off by a factor of 2.6, either way. The ground state's own program gives the stresses. Our own scripts fit the elastic constants to them, and apply the published formulas."}, "values": {"longitudinal_sound_speed_of_a_polycrystal_in_km/s": 3.43, "shear_sound_speed_of_a_polycrystal_in_km/s": 1.96, "Debye_mean_of_the_sound_speeds_in_km/s": 2.04, "highest_sound_speed_in_any_direction_in_km/s": 5.28, "lowest_sound_speed_in_any_direction_in_km/s": 1.11, "acoustic_impedance_of_a_polycrystal_in_MRayl": 11.8, "Debye_temperature_from_the_elastic_constants_in_K": 211, "least_lattice_thermal_conductivity_at_300_K_by_Cahill's_model_in_W/(m_K)": 0.48, "lattice_thermal_conductivity_at_300_K_by_Slack's_formula_in_W/(m_K)": 0.8}, "structure": {"cell": {"a": 4.231, "b": 9.594, "c": 12.442, "beta": 109.42}, "sites": [["As", "4e", 0.1012, 0.3101, 0.2361], ["As", "4e", 0.3777, 0.178, 0.0133], ["S", "4e", 0.0701, 0.7052, 0.1214], ["S", "4e", 0.1599, 0.0984, 0.1531], ["S", "4e", 0.3955, 0.6169, 0.8996]], "relaxed_in": "rVV10", "starting_structure": "a measured one from the Crystallography Open Database"}, "notes_on_the_results": {"notes": ["Sound, from the elastic constants by VASP's rVV10: in a polycrystal 3.43 km/s lengthwise and 1.96 in shear, from a bulk modulus of 22.8 GPa, a shear modulus of 13.2 GPa and a density of 3.43 g/cm³. Its acoustic impedance is 11.8 MRayl.", "The three waves' speeds in km/s are 2.92, 2.71 and 1.14 along a; 3.17, 1.94 and 1.11 along b; 5.17, 2.58 and 1.78 along c. Over all directions they range from 1.11 to 5.28.", "Debye temperature: 211 K, from a mean speed of 2.04 km/s, which is over the single crystal's directions and weights the slowest waves most.", "Cahill's model gives 0.48 W/(m K) at 300 K for the conductivity that its lattice would have as a glass, which is roughly the least that it could have.", "Slack's formula gives 0.82 W/(m K) at 300 K, for 20 atoms in the primitive cell and a Grüneisen parameter of 1.53, which is only guessed from Poisson's ratio, 0.26. No scattering of phonons was calculated."]}, "run_times": {"this_calculation": ["The learned potential PET-OMat, finite-difference Hessian to precondition DFT's relaxation, 9 runs (20 atoms): 9 to 13 s each on 4 vCPUs (AMD EPYC), summing to 97 s.", "VASP, rVV10 relaxation in a fixed cell for the elastic constants, 9 runs (20 atoms, 40 k-points): from 2.8 min (2 steps) to 10 min (3 steps) on 32 vCPUs (AMD EPYC), summing to 49 min.", "Together these used 26 vCPU-hours."]}}